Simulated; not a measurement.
{"formula": "Sb2Te3", "space_group": "P-3m1", "property": "spin–orbit splittings at the band edges", "method": {"name": "r²SCAN with spin–orbit coupling", "program": "dft", "known_error": "In our tests on 11 semiconductors with no atom heavier than tellurium, r²SCAN's split-off energies were typically 5% under the measured ones (in Carrier and Wei, arXiv:cond-mat/0403409), while its gaps are usually too narrow, and its spin splittings have had only one test against measurement (Sakano et al., arXiv:1205.3005)."}, "notes": ["The bands, and so the gap, were made self-consistent with spin–orbit coupling, with no atom moved.", "The remaining notes are on the crystal's structure and ground state.", "Without spin–orbit coupling, a narrow gap in r²SCAN+rVV10 of a compound of Sb, Te, Hg or Tl can be too wide as well as too narrow.", "With spin–orbit coupling a gap in r²SCAN+rVV10 is usually too narrow, so it needn't be nearer the real one than the gap without."], "values": {"r²SCAN_gap_without_the_coupling_eV": 0.37, "r²SCAN_gap_with_the_coupling_eV": 0.0}, "measured": ["Measured on Sb2Te3 (phase not stated): band gap 0.3 eV (thermal gap, slowly crystallized samples; zero gap also reported).", "Measured on Sb2Te3 (tetradymite, R-3m): band gap 0.3 eV (298 K)."], "structure": {"cell": {"a": 4.267, "c": 10.584}, "sites": [["Sb", "2d", "1/3", "2/3", 0.1876], ["Te", "1a", 0, 0, 0], ["Te", "2d", "1/3", "2/3", 0.6514]], "relaxed_in": "r²SCAN+rVV10", "starting_structure": "a calculated one from the Open Quantum Materials Database"}, "ground_state": {"method": "r²SCAN+rVV10", "program": "dft", "energy_above_hull_meV_per_atom": 0, "magnetic_order": "none"}, "notes_on_the_results": {"notes": ["With the coupling any gap is under 0.05 eV in this functional, so there are no band edges to tell of.", "HSE06 with the coupling keeps a gap, of 0.13 eV."]}, "run_times": {"this_property": ["r²SCAN single point, 2 runs (5 atoms): 3 s (81 k-points) and 4 s (243 k-points) on 4 vCPUs (AMD EPYC).", "r²SCAN single point with band energies, 4 runs (5 atoms, 144 k-points): from 7 s (bands at 26 k-points) to 12 s (bands at 122 k-points) on 4 vCPUs (AMD EPYC), summing to 36 s.", "r²SCAN+SOC single point with band energies (5 atoms, 144 k-points, with a search for the band edges over many further k-points): 8 s on 16 vCPUs (AMD EPYC).", "Together these used 5.0 vCPU-minutes."]}}